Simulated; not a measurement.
{"formula": "La3AuC", "space_group": "P2_1/m", "property": "orbital make-up of the electronic states", "method": {"name": "r²SCAN, with Löwdin's projections of the states", "program": "our DFT code", "known_error": "In our tests on 61 crystals, our DFT code and VASP agreed within 0.05 eV on a centre and 1 point on a share nine times in ten, but another choice of orbitals often changes a share by 10 to 60% of itself, and typically moves a centre by 0.1 eV, or by 0.3 for an early metal's d and 0.7 for a metal's p."}, "notes": ["Our DFT code projects the states on free atoms' orbitals, made orthogonal by Löwdin's method, and our own script averages over energy, so counts and shares are approximate.", "A shell's centre is the mean energy of the middle 80% of its filled states, over all its element's atoms, and its marks are the means around their 10% and 90% points. Its count includes its share of the bonds, so a formally empty shell has one too.", "Energies are from the Fermi level, and states are counted down to −12 eV, or −17 for La 5d and C 2p. A shell may have gaps between its marks, so its centre is a mean and needn't be a level. Weight in a distant band can pull a mark far out, and the centre too.", "Densities of states are of both spins, and are converged to about 5%, except beside narrow peaks and in dips. Those at the Fermi level are averaged over about 0.1 eV, so beside a steep edge they take in its tail.", "The rest of the states lies in shells that aren't named, such as most elements' outer s, or in no orbital, as between the atoms. Most metals' empty p shells aren't projected on, so their neighbours' counts and shares take in part of that weight.", "The d shell of La is wide enough to take in part of the neighbours' states, so its weight in the filled states and at the Fermi level can be too high.", "The f shell of La is empty in the free atom, so its count is mixed in from other states, and its weight in the filled states and at the Fermi level depends much on the projection.", "These states are calculated without spin–orbit coupling, which would split Au 5d."], "caution": "The crystal's structure or ground state is in some doubt; see the notes after the results.", "structure": {"cell": {"a": 7.508, "b": 3.871, "c": 9.906, "beta": 106.87}, "sites": [["La", "2e", 0.0852, 0.25, 0.3743], ["La", "2e", 0.2195, 0.25, 0.9176], ["La", "2e", 0.5829, 0.25, 0.3208], ["Au", "2e", 0.7519, 0.25, 0.8317], ["C", "2e", 0.1684, 0.25, 0.652]], "relaxed_in": "r²SCAN", "starting_structure": "a calculated one from the Alexandria database"}, "values": {"filled_shells": {"La 5d": {"electrons_per_atom": 2.1, "centre_eV": null, "lower_mark_eV": null, "upper_mark_eV": -0.2}, "La 4f": {"electrons_per_atom": 0.2, "centre_eV": -1.72, "lower_mark_eV": -5.7, "upper_mark_eV": -0.2}, "Au 5d": {"electrons_per_atom": 9.6, "centre_eV": -4.87, "lower_mark_eV": -5.1, "upper_mark_eV": -4.7}, "C 2p": {"electrons_per_atom": 3.1, "centre_eV": -1.77, "lower_mark_eV": -2.6, "upper_mark_eV": -1.1}}, "states_at_the_fermi_level_per_eV_per_atom": 0.88, "mean_states_per_eV_per_atom_in_ranges_from_the_fermi_level": {"−1.5 to 0 eV": 0.66, "−0.3 to 0 eV": 0.84, "0 to 0.3 eV": 0.85, "0 to 1.5 eV": 0.95}, "shares_at_the_fermi_level_percent": {"La 5d": 70, "La 4f": 6, "C 2p": 5, "Au 5d": 2, "the rest": 17}, "states_at_the_fermi_level_per_eV_per_atom_of_its_element": {"La 5d": 1.03, "La 4f": 0.091, "Au 5d": 0.072, "C 2p": 0.2}}, "ground_state": {"method": "r²SCAN", "program": "our DFT code", "energy_above_hull_meV_per_atom": 53, "magnetic_order": "none"}, "notes_on_the_results": {"notes": ["Part of La 5d lies far down, among the s bands, which pull its lower mark down to −6.3 eV, and can pull its centre too, which comes out at −1.79 eV, so neither is given as a value.", "Within 1.5 eV of the Fermi level the density of states, per eV and atom and averaged over about 0.1 eV, is highest (1.39) at the upper end of that range. Within 1.5 eV of the Fermi level it is lowest (0.21) at −1.25 eV.", "The remaining notes are on the crystal's structure and ground state.", "Started from a learned potential's guess instead, DFT relaxes the crystal into another form, with space group P2_1/m and 27.53 Å³ per atom, which is 8 meV per atom lower, and which the energy above the hull doesn't count."]}, "run_times": {"this_property": ["Our DFT code, r²SCAN single point with density of states (10 atoms, 180 k-points, 1,071-point k-mesh for the density of states): 83 s on 16 vCPUs (Intel Xeon)."]}}